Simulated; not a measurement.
{"formula": "RbKSiS3", "space_group": "C2/m", "property": "orbital make-up of the electronic states", "method": {"name": "r²SCAN+rVV10, with Löwdin's projections of the states", "program": "our DFT code", "known_error": "In our tests on 61 crystals, our DFT code and VASP agreed within 0.05 eV on a centre and 1 point on a share nine times in ten, but another choice of orbitals often changes a share by 10 to 60% of itself, and typically moves a centre by 0.1 eV, or by 0.3 for an early metal's d and 0.7 for a metal's p."}, "notes": ["Our DFT code projects the states on free atoms' orbitals, made orthogonal by Löwdin's method, and our own script averages over energy, so counts and shares are approximate.", "A shell's centre is the mean energy of the middle 80% of its filled states, over all its element's atoms, and its marks are the means around their 10% and 90% points. Its count includes its share of the bonds, so a formally empty shell has one too.", "Energies are from the valence-band top, and states are counted down to −17 eV. A shell may have gaps between its marks, so its centre is a mean and needn't be a level. Weight in a distant band can pull a mark far out, and the centre too.", "The shares of the highest filled and the lowest empty state are means over any states that are degenerate with them. Those within 0.3 eV can differ, since a flatter band nearby can outweigh that state.", "These states are calculated without spin–orbit coupling, which would split Rb 4p.", "The remaining notes are on the crystal's structure and ground state.", "The gap in r²SCAN+rVV10 is typically 20 to 30% too narrow, by our tests."], "caution": "Some of these results are doubtful; see the notes after them.", "structure": {"cell": {"a": 13.04, "b": 6.716, "c": 9.428, "beta": 126.42}, "sites": [["Rb", "4i", 0.1966, 0, 0.8143], ["K", "4i", 0.4188, 0, 0.6373], ["Si", "4i", 0.1199, 0, 0.1841], ["S", "4g", 0, 0.2411, 0], ["S", "4i", 0.1171, 0, 0.4012], ["S", "4i", 0.2977, 0, 0.2332]], "relaxed_in": "r²SCAN+rVV10", "starting_structure": "a calculated one, made by putting other elements into a structure from the Materials Project or the Crystallography Open Database and relaxing it with the learned potential PET-OMat"}, "values": {"filled_shells": {"Rb 4p": {"electrons_per_atom": 6.0, "centre_eV": -9.92, "lower_mark_eV": -10.0, "upper_mark_eV": -9.8}, "K 3p": {"electrons_per_atom": 6.0, "centre_eV": -12.73, "lower_mark_eV": -12.9, "upper_mark_eV": -12.3}, "Si 3p": {"electrons_per_atom": 2.2, "centre_eV": null, "lower_mark_eV": null, "upper_mark_eV": -2.4}, "S 3p": {"electrons_per_atom": 4.9, "centre_eV": -1.68, "lower_mark_eV": -4.8, "upper_mark_eV": -0.2}}, "shares_within_0.3_eV_of_the_valence_band_top_percent": {"S 3p": 98, "the rest": 2}, "shares_within_0.3_eV_of_the_conduction_band_bottom_percent": {"S 3p": 26, "Si 3p": 17, "the rest": 57}, "shares_of_the_highest_filled_state_percent": {"S 3p": 99, "the rest": 1}, "shares_of_the_lowest_empty_state_percent": {"S 3p": 23, "Si 3p": 18, "the rest": 59}}, "ground_state": {"method": "r²SCAN+rVV10", "program": "our DFT code", "energy_above_hull_meV_per_atom": 0, "magnetic_order": "none"}, "notes_on_the_results": {"notes": ["Part of Si 3p lies far down, among the s bands, which pull its lower mark down to −12.5 eV, and can pull its centre too, which comes out at −6.30 eV, so neither is given as a value.", "The highest energy at which Rb 4p holds most of the states is −9.81 eV, and the next band begins 3.25 eV above that. The highest energy at which K 3p holds most of the states is −12.66 eV, and the next band begins 0.15 eV above that.", "The rest of the states lies in shells that aren't named, such as most elements' outer s, or in no orbital, as between the atoms. At the conduction-band bottom it is so large that the named shells are a poor description. Most metals' empty p shells aren't projected on, so their neighbours' counts and shares take in part of that weight."]}, "run_times": {"this_property": ["Our DFT code, r²SCAN+rVV10 single point with density of states (12 atoms, 5×5×5 k-mesh, 10×10×10 k-mesh for the density of states): 54 s on 16 vCPUs (Intel Xeon)."]}}